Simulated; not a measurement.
{"formula": "YAl3N4", "space_group": "Cm", "property": "point defect", "of": {"defect": "Zr on Y's site"}, "method": {"name": "HSE06 supercell at one k-point, with the atoms relaxed from where r²SCAN left them after a search in PBEsol, and corrected for its size, with r²SCAN's changes of energy in a larger supercell of 144 atoms", "program": "VASP 6.6.1, with our DFT code for the band gap and the permittivities, and pydefect 0.10.1 for the correction", "known_error": "Twenty donors' levels were 0.13 eV from measured ones on average, but the eight deeper than 0.1 eV were 0.3 off and the worst 1.2; those tests had no larger supercell and no relaxation in the hybrid."}, "notes": ["Charges from +1 to −1 were calculated, in a supercell of 72 atoms whose images lie 9.8 Å apart. There, at one mean-value k-point, away from Γ, VASP relaxed twelve defect structures with PBEsol, and then, with r²SCAN, the best at each charge that the defect held. A relaxation stops, often at its first step in the second functional, once it is predicted to gain under 4 meV more in the first or 8 meV in the second, and that gain is counted. One that runs out of steps may have up to 50 meV left. The size correction (after Kumagai and Oba) uses a static permittivity of 9.6 to 11.5 by axis.", "Where Zr has a partly filled d or f shell, its levels are less sure, since its starting structures and spins are r²SCAN's, and a hybrid too can misplace such a shell.", "Only the nearest neighbours are listed, so longer bonds may be left out.", "The remaining notes are on the crystal's structure and ground state.", "The gap in r²SCAN is typically 20 to 30% too narrow, by our tests."], "caution": "Some of these results are doubtful; see the notes after them.", "structure": {"cell": {"a": 11.845, "b": 3.27, "c": 5.734, "beta": 118.32}, "sites": [["Y", "2a", 0, 0, 0], ["Al", "2a", 0.236, 0, 0.8851], ["Al", "2a", 0.4981, 0, 0.4855], ["Al", "2a", 0.7509, 0, 0.4139], ["N", "2a", 0.0531, 0, 0.6809], ["N", "2a", 0.3038, 0, 0.2897], ["N", "2a", 0.5733, 0, 0.2668], ["N", "2a", 0.7878, 0, 0.784]], "relaxed_in": "r²SCAN", "starting_structure": "an ordered model of a disordered alloy, made by putting other elements into a structure from the Materials Project or the Crystallography Open Database and relaxing it with the learned potential PET-OMat"}, "values": {"host_band_gap_eV": 3.74, "stable_charges": [1, 0], "further_charges_may_be_stable": true, "transition_levels": [{"charges": "+1/0", "above_valence_band_eV": null, "below_conduction_band_eV": null}]}, "ground_state": {"method": "r²SCAN", "program": "our DFT code", "energy_above_hull_meV_per_atom": 276, "magnetic_order": "none"}, "notes_on_the_results": {"notes": ["VASP then relaxed the perfect cell and four of the defect's structures in HSE06, on the same lattice. The perfect cell's atoms moved by up to 0.01 Å, which gained 0.02 eV, and the defect's structures were given the same moves beforehand. The valence-band top is the perfect cell's highest level, moved by r²SCAN's step from its k-point to the true top. The gap of 3.74 eV is HSE06's by our DFT code on r²SCAN's structure, plus the 0.03 eV by which relaxing widened it at the cell's k-point.", "With r²SCAN, VASP also relaxed the states that are stable or nearly so in a larger supercell, of 144 atoms whose images lie 12.4 Å apart, and corrected them likewise. That changed their energies by −0.01 eV at +1 and −0.05 eV at 0. HSE06 wasn't run in that cell, and its energies at those charges are given the same changes.", "As the Fermi level rises through the gap, the defect's charge goes from +1 to 0. (+1/0) isn't settled: at a charge of 0, the study in r²SCAN, with self-interaction taken out, traps its electron, and the hybrid binds it less than that study does, and by under 0.6 eV if at all, starting from a structure from that study. It isn't known whether the defect can turn negative.", "Counting from the valence-band top, the study from r²SCAN's energies, in HSE06's gap of 3.71 eV on r²SCAN's structure, has (+1/0) at 3.37 eV. That study's energy at a charge of 0 isn't plain r²SCAN's, whose self-interaction tends to spread a carrier. The trapped electron's energy is taken from its orbital, as calculated in the same structure without that carrier. Not all of that study's levels are settled.", "At a charge of +1, it has 4 N at 1.99 to 2.08 Å, where Y had 4 N at 2.12 to 2.21 Å.", "The defect's own relaxation in HSE06 gained 0.00 eV at +1 and 0.02 eV at −1. With self-interaction taken out, the study in r²SCAN traps an electron 0.34 eV from the conduction-band bottom, at a charge of 0. Methods can differ by half an eV or more on such a carrier, even on one structure.", "These further numbers aren't settled. A state at a charge of 0 isn't counted, since a carrier is bound less than in r²SCAN with its self-interaction taken out. If it is counted, then by HSE06's own states, at +1, 0 and −1, (+1/0) lies 0.07 eV below the conduction-band bottom.", "No starting structure put a second electron into the first one's distortion, so a state with two may lie lower than any here, which would deepen its level or add one.", "HSE06 often makes so wide a gap too narrow, by a few tenths of an eV or, in the widest, by over 2 eV, so levels may lie further from one edge or both than is given, and one just inside the true gap may be missed."]}, "run_times": {"this_property": ["Our DFT code, r²SCAN single point (8 atoms, 96 k-points): 4 s on 4 vCPUs (AMD EPYC).", "Our DFT code, HSE06 single point with band energies (8 atoms, 108 k-points, bands at 3 k-points): 39 s on 16 vCPUs (AMD EPYC).", "Our DFT code, r²SCAN single point with band energies (8 atoms, 225 k-points, bands at 4 k-points): 8 s on 4 vCPUs (AMD EPYC).", "Our DFT code, r²SCAN DFPT Γ-point phonons, permittivity and Born charges with their ground state (8 atoms, 96 k-points, further k-points of its own for the field's response): 10 s on 16 vCPUs (AMD EPYC).", "pydefect, finite-size charge corrections, 23 runs: 2 to 4 s each on 4 vCPUs, summing to 52 s.", "Its runs, timed or not, include those on the perfect crystal, and the semilocal search for the defect's structures."]}}